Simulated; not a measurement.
{"formula": "Y2IrPd3Ga4", "space_group": "P-4m2", "property": "orbital make-up of the electronic states", "method": {"name": "r²SCAN, with Löwdin's projections of the states", "program": "our DFT code", "known_error": "In our tests on 61 crystals, our DFT code and VASP agreed within 0.05 eV on a centre and 1 point on a share nine times in ten, but another choice of orbitals often changes a share by 10 to 60% of itself, and typically moves a centre by 0.1 eV, or by 0.3 for an early metal's d and 0.7 for a metal's p."}, "notes": ["Our DFT code projects the states on free atoms' orbitals, made orthogonal by Löwdin's method, and our own script averages over energy, so counts and shares are approximate.", "A shell's centre is the mean energy of the middle 80% of its filled states, over all its element's atoms, and its marks are the means around their 10% and 90% points. Its count includes its share of the bonds, so a formally empty shell has one too.", "Energies are from the Fermi level, and states are counted down to −12 eV, or −17 for Y 4d, Ga 4s and Ga 4p. A shell may have gaps between its marks, so its centre is a mean and needn't be a level. Weight in a distant band can pull a mark far out, and the centre too.", "Densities of states are of both spins, and are converged to about 5%, except beside narrow peaks and in dips. Those at the Fermi level are averaged over about 0.1 eV, so beside a steep edge they take in its tail.", "The rest of the states lies in shells that aren't named, such as most elements' outer s, or in no orbital, as between the atoms. Most metals' empty p shells aren't projected on, so their neighbours' counts and shares take in part of that weight.", "The d shell of Y is wide enough to take in part of the neighbours' states, so its weight in the filled states and at the Fermi level can be too high.", "These states are calculated without spin–orbit coupling, which would split Ir 5d."], "values": {"filled_shells": {"Y 4d": {"electrons_per_atom": 1.8, "centre_eV": -2.55, "lower_mark_eV": -6.8, "upper_mark_eV": -0.3}, "Ir 5d": {"electrons_per_atom": 8.1, "centre_eV": -2.76, "lower_mark_eV": -4.9, "upper_mark_eV": -1.3}, "Pd 4d": {"electrons_per_atom": 9.2, "centre_eV": -3.74, "lower_mark_eV": -5.2, "upper_mark_eV": -2.3}, "Ga 4s": {"electrons_per_atom": 1.1, "centre_eV": -6.96, "lower_mark_eV": -9.0, "upper_mark_eV": -1.9}, "Ga 4p": {"electrons_per_atom": 2.2, "centre_eV": -3.16, "lower_mark_eV": -6.4, "upper_mark_eV": -0.5}}, "states_at_the_fermi_level_per_eV_per_atom": 0.56, "mean_states_per_eV_per_atom_in_ranges_from_the_fermi_level": {"−1.5 to 0 eV": 0.45, "−0.3 to 0 eV": 0.49, "0 to 0.3 eV": 0.54, "0 to 1.5 eV": 0.46}, "shares_at_the_fermi_level_percent": {"Ga 4p": 39, "Y 4d": 30, "Pd 4d": 13, "Ir 5d": 7, "Ga 4s": 4, "the rest": 7}, "states_at_the_fermi_level_per_eV_per_atom_of_its_element": {"Y 4d": 0.84, "Ir 5d": 0.38, "Pd 4d": 0.25, "Ga 4s": 0.05, "Ga 4p": 0.55}}, "structure": {"cell": {"a": 4.184, "c": 10.359}, "sites": [["Y", "2g", 0, 0.5, 0.2432], ["Ir", "1a", 0, 0, 0], ["Pd", "1b", 0.5, 0.5, 0], ["Pd", "2g", 0, 0.5, 0.6348], ["Ga", "1c", 0.5, 0.5, 0.5], ["Ga", "1d", 0, 0, 0.5], ["Ga", "2g", 0, 0.5, 0.8703]], "relaxed_in": "r²SCAN", "starting_structure": "a calculated one from the Alexandria database"}, "ground_state": {"method": "r²SCAN", "program": "our DFT code", "energy_above_hull_meV_per_atom": 28, "magnetic_order": "none"}, "notes_on_the_results": {"notes": ["Within 1.5 eV of the Fermi level the density of states, per eV and atom and averaged over about 0.1 eV, is highest (0.58) at +0.05 eV. Within 1.5 eV of the Fermi level it is lowest (0.35) at +1.35 eV."]}, "run_times": {"this_property": ["Our DFT code, r²SCAN single point with density of states (10 atoms, 324 k-points, 1,792-point k-mesh for the density of states): 35 s on 16 vCPUs (AMD EPYC)."]}}